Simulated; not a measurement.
{"material": "Si₀.₀₃₁₂₅Ge₀.₉₆₈₇₅/Si₀.₉₆₈₇₅Sn₀.₀₃₁₂₅ on Si(001)", "family": "junctions of silicon, germanium and tin", "design": {"substrate": "Si", "face": "001", "first": "Si0.03125Ge0.96875", "second": "Si0.96875Sn0.03125"}, "junction": "Si₀.₀₃₁₂₅Ge₀.₉₆₈₇₅/Si₀.₉₆₈₇₅Sn₀.₀₃₁₂₅ on Si(001)", "substrate": "Si", "face": "001", "method": "VASP. Each layer is strained to the substrate's lattice and relaxed in r²SCAN+rVV10. Its band edges are HSE06's, plus the shift that spin–orbit coupling gives the valence edge in r²SCAN. A superlattice of the two, relaxed in r²SCAN, lines them up. An alloy's conduction edge is the centre of its lowest unfolded valley. Its valence edge comes from the centre of its cell's three top levels, split again by the standard three-band formula, with its parents' calculated splitting under this strain and the cell's own strength of spin–orbit coupling.", "check_against_measurements": {"summary": "Against 19 measured junctions on (001), the barrier for holes missed by 0.10 eV on average, which passed narrowly. Most were measured by only one laboratory each, 17 have pure silicon as one side, and only three differ in tin, by up to 10%. The four barriers for electrons all join silicon to alloys with at most 35% germanium, so those in germanium-rich or tin alloys are unchecked, as are junctions of germanium with its tin alloys, the (110) face and the gaps.", "properties": {"barrier for holes": {"bar": "met", "least_change_taken_as_resolved": "0.2 eV"}, "barrier for electrons": {"bar": "missed, with only four measured junctions against the six needed, though those were 0.05 eV off on average", "least_change_taken_as_resolved": "0.2 eV"}}}, "limits": "The atoms are at rest and the interfaces abrupt. Each layer is taken as coherent and uniform, whether or not it could be grown so. This method's gaps are mostly too small, by up to about 0.3 eV in cubic III–V compounds, 0.5 in cubic II–VI ones and 0.9 in ZnO, so it can close a narrow gap that is really open. Against the centre of the top levels in cells of 256 atoms, in r²SCAN without spin–orbit coupling, an alloy's valence edge was mostly within 0.04 eV, but up to 0.12 too low in alloys of very unlike anions, whose highest, partly localised level lay up to 0.18 above it. The small cell also mixes the valleys, so the conduction edge can lie 0.3 eV above the cell's lowest level, and is then uncertain by about 0.1.", "definition": "A barrier is the step in energy that a carrier meets in passing from the first layer into the second, as the mean of the superlattice's two interfaces. For electrons it is the second layer's conduction edge less the first's, and for holes the first layer's valence edge less the second's.", "barriers_eV": {"HSE06": {"electrons": -0.388, "holes": 0.816}, "HSE06 with spin–orbit coupling": {"electrons": -0.388, "holes": 0.876}}, "alignment_as_calculated": "of type II, with electrons in the second layer and holes in the first, whose edges lie 0.09 eV apart (within the method's error of touching)", "first_layer": {"material": "Si0.03125Ge0.96875", "cell": "one special quasirandom structure of 32 atoms", "unstrained_a_by_Vegards_law_A": 5.643, "mean_strain_in_plane_percent": -3.74, "strain_along_growth_axis_percent": 2.74, "mean_tensile_stress_in_plane_GPa": -6.2, "mean_bond_lengths_A": {"Ge–Ge": 2.409, "Si–Ge": 2.37}, "band_gap_eV": {"HSE06": 0.576, "HSE06 with spin–orbit coupling": 0.483}, "HSE06_valleys_above_conduction_edge_eV": {"Δ": [0.0, 0.0, 0.64], "L": [0.15, 0.15, 0.15, 0.15], "X": [0.2, 0.2, 0.77], "Γ": [0.69]}, "splitting_of_top_two_valence_bands_from_its_parents_under_this_strain_eV": 0.153, "small_cells_own_highest_level_above_the_valence_edge_eV": 0.008, "structure_before_relaxing": {"cell_A": [[7.682, 0.0, 0.0], [0.0, 7.682, 0.0], [0.0, 0.0, 11.698]], "symbols": ["Si", "Ge", "Ge", "Ge", "Ge", "Ge", "Ge", "Ge", "Ge", "Ge", "Ge", "Ge", "Ge", "Ge", "Ge", "Ge", "Ge", "Ge", "Ge", "Ge", "Ge", "Ge", "Ge", "Ge", "Ge", "Ge", "Ge", "Ge", "Ge", "Ge", "Ge", "Ge"], "positions_A": [[0.0, 0.0, 0.731], [1.92, 0.0, 2.193], [1.92, 1.92, 3.656], [0.0, 1.92, 5.118], [0.0, 0.0, 6.58], [1.92, 0.0, 8.042], [1.92, 1.92, 9.504], [0.0, 1.92, 10.967], [0.0, 3.841, 0.731], [1.92, 3.841, 2.193], [1.92, 5.762, 3.656], [0.0, 5.762, 5.118], [0.0, 3.841, 6.58], [1.92, 3.841, 8.042], [1.92, 5.762, 9.504], [0.0, 5.762, 10.967], [3.841, 0.0, 0.731], [5.762, 0.0, 2.193], [5.762, 1.92, 3.656], [3.841, 1.92, 5.118], [3.841, 0.0, 6.58], [5.762, 0.0, 8.042], [5.762, 1.92, 9.504], [3.841, 1.92, 10.967], [3.841, 3.841, 0.731], [5.762, 3.841, 2.193], [5.762, 5.762, 3.656], [3.841, 5.762, 5.118], [3.841, 3.841, 6.58], [5.762, 3.841, 8.042], [5.762, 5.762, 9.504], [3.841, 5.762, 10.967]]}, "structure_after_relaxing": {"cell_A": [[7.682, 0.0, 0.0], [0.0, 7.682, 0.0], [0.0, 0.0, 11.596]], "symbols": ["Si", "Ge", "Ge", "Ge", "Ge", "Ge", "Ge", "Ge", "Ge", "Ge", "Ge", "Ge", "Ge", "Ge", "Ge", "Ge", "Ge", "Ge", "Ge", "Ge", "Ge", "Ge", "Ge", "Ge", "Ge", "Ge", "Ge", "Ge", "Ge", "Ge", "Ge", "Ge"], "positions_A": [[-0.0, 0.0, 0.725], [1.894, -0.0, 2.15], [1.917, 1.915, 3.617], [0.0, 1.92, 5.072], [-0.0, -0.0, 6.522], [1.92, -0.0, 7.973], [1.915, 1.917, 9.428], [0.0, 1.894, 10.895], [0.0, 3.841, 0.725], [1.92, 3.841, 2.175], [1.917, 5.767, 3.617], [0.0, 5.762, 5.072], [-0.0, 3.841, 6.521], [1.916, 3.841, 7.978], [1.915, 5.765, 9.428], [0.0, 5.788, 10.895], [3.841, -0.0, 0.724], [5.788, -0.0, 2.15], [5.765, 1.915, 3.617], [3.841, 1.916, 5.067], [3.841, 0.0, 6.524], [5.762, -0.0, 7.973], [5.767, 1.917, 9.428], [3.841, 1.921, 10.87], [3.841, 3.841, 0.725], [5.762, 3.841, 2.175], [5.765, 5.767, 3.617], [3.841, 5.766, 5.067], [3.841, 3.841, 6.523], [5.766, 3.841, 7.978], [5.767, 5.765, 9.428], [3.841, 5.761, 10.87]]}}, "second_layer": {"material": "Si0.96875Sn0.03125", "cell": "one special quasirandom structure of 32 atoms", "unstrained_a_by_Vegards_law_A": 5.466, "mean_strain_in_plane_percent": -0.62, "strain_along_growth_axis_percent": 0.43, "mean_tensile_stress_in_plane_GPa": -1.1, "mean_bond_lengths_A": {"Si–Si": 2.351, "Si–Sn": 2.512}, "band_gap_eV": {"HSE06": 1.004, "HSE06 with spin–orbit coupling": 0.971}, "HSE06_valleys_above_conduction_edge_eV": {"Δ": [0.0, 0.0, 0.08], "X": [0.11, 0.11, 0.18], "L": [1.07, 1.07, 1.07, 1.07], "Γ": [2.11]}, "splitting_of_top_two_valence_bands_from_its_parents_under_this_strain_eV": 0.039, "small_cells_own_highest_level_above_the_valence_edge_eV": 0.014, "structure_before_relaxing": {"cell_A": [[7.682, 0.0, 0.0], [0.0, 7.682, 0.0], [0.0, 0.0, 10.996]], "symbols": ["Si", "Si", "Si", "Si", "Si", "Si", "Si", "Si", "Si", "Si", "Si", "Si", "Si", "Si", "Si", "Si", "Si", "Si", "Si", "Si", "Si", "Si", "Si", "Si", "Si", "Si", "Si", "Si", "Si", "Sn", "Si", "Si"], "positions_A": [[0.0, 0.0, 0.687], [1.92, 0.0, 2.062], [1.92, 1.92, 3.436], [0.0, 1.92, 4.811], [0.0, 0.0, 6.185], [1.92, 0.0, 7.56], [1.92, 1.92, 8.934], [0.0, 1.92, 10.309], [0.0, 3.841, 0.687], [1.92, 3.841, 2.062], [1.92, 5.762, 3.436], [0.0, 5.762, 4.811], [0.0, 3.841, 6.185], [1.92, 3.841, 7.56], [1.92, 5.762, 8.934], [0.0, 5.762, 10.309], [3.841, 0.0, 0.687], [5.762, 0.0, 2.062], [5.762, 1.92, 3.436], [3.841, 1.92, 4.811], [3.841, 0.0, 6.185], [5.762, 0.0, 7.56], [5.762, 1.92, 8.934], [3.841, 1.92, 10.309], [3.841, 3.841, 0.687], [5.762, 3.841, 2.062], [5.762, 5.762, 3.436], [3.841, 5.762, 4.811], [3.841, 3.841, 6.185], [5.762, 3.841, 7.56], [5.762, 5.762, 8.934], [3.841, 5.762, 10.309]]}, "structure_after_relaxing": {"cell_A": [[7.682, 0.0, 0.0], [0.0, 7.682, 0.0], [0.0, 0.0, 10.979]], "symbols": ["Si", "Si", "Si", "Si", "Si", "Si", "Si", "Si", "Si", "Si", "Si", "Si", "Si", "Si", "Si", "Si", "Si", "Si", "Si", "Si", "Si", "Si", "Si", "Si", "Si", "Si", "Si", "Si", "Si", "Sn", "Si", "Si"], "positions_A": [[0.02, -0.0, 0.713], [1.92, -0.0, 2.059], [1.92, 1.901, 3.404], [0.018, 1.9, 4.775], [0.002, 0.0, 6.18], [1.92, -0.0, 7.548], [1.92, 1.919, 8.916], [0.02, 1.902, 10.321], [0.0, 3.841, 0.688], [1.92, 3.841, 2.058], [1.92, 5.781, 3.404], [0.018, 5.782, 4.775], [0.114, 3.841, 6.075], [1.92, 3.841, 7.541], [1.92, 5.763, 8.916], [0.02, 5.78, 10.321], [3.821, -0.0, 0.713], [5.762, -0.0, 2.06], [5.762, 1.92, 3.429], [3.823, 1.9, 4.775], [3.839, 0.0, 6.18], [5.762, 0.0, 7.556], [5.762, 1.807, 9.022], [3.821, 1.902, 10.321], [3.841, 3.841, 0.688], [5.762, 3.841, 2.059], [5.762, 5.762, 3.429], [3.823, 5.782, 4.775], [3.727, 3.841, 6.075], [5.762, 3.841, 7.548], [5.762, 5.875, 9.022], [3.821, 5.78, 10.321]]}}, "superlattice_before_relaxing": {"cell_A": [[7.682, 0.0, 0.0], [0.0, 7.682, 0.0], [0.0, 0.0, 33.862]], "symbols": ["Si", "Ge", "Ge", "Ge", "Ge", "Ge", "Ge", "Ge", "Ge", "Ge", "Ge", "Ge", "Ge", "Ge", "Ge", "Ge", "Ge", "Ge", "Ge", "Ge", "Ge", "Ge", "Ge", "Ge", "Ge", "Ge", "Ge", "Ge", "Ge", "Ge", "Ge", "Ge", "Si", "Ge", "Ge", "Ge", "Ge", "Ge", "Ge", "Ge", "Ge", "Ge", "Ge", "Ge", "Ge", "Ge", "Ge", "Ge", "Si", "Si", "Si", "Si", "Si", "Si", "Si", "Si", "Si", "Si", "Si", "Si", "Si", "Si", "Si", "Si", "Si", "Si", "Si", "Si", "Si", "Si", "Si", "Si", "Si", "Si", "Si", "Si", "Si", "Sn", "Si", "Si", "Si", "Si", "Si", "Si", "Si", "Si", "Si", "Si", "Si", "Si", "Si", "Si", "Si", "Si", "Si", "Si"], "positions_A": [[7.682, 0.0, 0.725], [1.894, 0.0, 2.15], [1.917, 1.915, 3.617], [0.0, 1.92, 5.072], [0.0, 0.0, 6.522], [1.92, 0.0, 7.973], [1.915, 1.917, 9.428], [0.0, 1.894, 10.895], [0.0, 3.841, 0.725], [1.92, 3.841, 2.175], [1.917, 5.767, 3.617], [0.0, 5.762, 5.072], [0.0, 3.841, 6.521], [1.916, 3.841, 7.978], [1.915, 5.765, 9.428], [0.0, 5.788, 10.895], [3.841, 0.0, 0.724], [5.788, 0.0, 2.15], [5.765, 1.915, 3.617], [3.841, 1.916, 5.067], [3.841, 0.0, 6.524], [5.762, 0.0, 7.973], [5.767, 1.917, 9.428], [3.841, 1.921, 10.87], [3.841, 3.841, 0.725], [5.762, 3.841, 2.175], [5.765, 5.767, 3.617], [3.841, 5.766, 5.067], [3.841, 3.841, 6.523], [5.766, 3.841, 7.978], [5.767, 5.765, 9.428], [3.841, 5.761, 10.87], [7.682, 0.0, 12.32], [1.894, 0.0, 13.746], [1.917, 1.915, 15.213], [0.0, 1.92, 16.667], [0.0, 3.841, 12.321], [1.92, 3.841, 13.771], [1.917, 5.767, 15.213], [0.0, 5.762, 16.667], [3.841, 0.0, 12.32], [5.788, 0.0, 13.746], [5.765, 1.915, 15.213], [3.841, 1.916, 16.663], [3.841, 3.841, 12.32], [5.762, 3.841, 13.771], [5.765, 5.767, 15.213], [3.841, 5.766, 16.663], [0.02, 0.0, 18.107], [1.92, 0.0, 19.452], [1.92, 1.901, 20.797], [0.018, 1.9, 22.169], [0.002, 0.0, 23.573], [1.92, 0.0, 24.941], [1.92, 1.919, 26.31], [0.02, 1.902, 27.714], [0.0, 3.841, 18.081], [1.92, 3.841, 19.451], [1.92, 5.781, 20.797], [0.018, 5.782, 22.169], [0.114, 3.841, 23.468], [1.92, 3.841, 24.934], [1.92, 5.763, 26.31], [0.02, 5.78, 27.714], [3.821, 0.0, 18.107], [5.762, 0.0, 19.453], [5.762, 1.92, 20.823], [3.823, 1.9, 22.169], [3.839, 0.0, 23.573], [5.762, 0.0, 24.949], [5.762, 1.807, 26.415], [3.821, 1.902, 27.714], [3.841, 3.841, 18.081], [5.762, 3.841, 19.452], [5.762, 5.762, 20.823], [3.823, 5.782, 22.169], [3.727, 3.841, 23.468], [5.762, 3.841, 24.941], [5.762, 5.875, 26.415], [3.821, 5.78, 27.714], [0.02, 0.0, 29.086], [1.92, 0.0, 30.431], [1.92, 1.901, 31.776], [0.018, 1.9, 33.148], [0.0, 3.841, 29.06], [1.92, 3.841, 30.43], [1.92, 5.781, 31.776], [0.018, 5.782, 33.148], [3.821, 0.0, 29.086], [5.762, 0.0, 30.432], [5.762, 1.92, 31.802], [3.823, 1.9, 33.148], [3.841, 3.841, 29.06], [5.762, 3.841, 30.431], [5.762, 5.762, 31.802], [3.823, 5.782, 33.148]]}, "superlattice_after_relaxing": {"cell_A": [[7.682, 0.0, 0.0], [0.0, 7.682, 0.0], [0.0, 0.0, 33.862]], "symbols": ["Si", "Ge", "Ge", "Ge", "Ge", "Ge", "Ge", "Ge", "Ge", "Ge", "Ge", "Ge", "Ge", "Ge", "Ge", "Ge", "Ge", "Ge", "Ge", "Ge", "Ge", "Ge", "Ge", "Ge", "Ge", "Ge", "Ge", "Ge", "Ge", "Ge", "Ge", "Ge", "Si", "Ge", "Ge", "Ge", "Ge", "Ge", "Ge", "Ge", "Ge", "Ge", "Ge", "Ge", "Ge", "Ge", "Ge", "Ge", "Si", "Si", "Si", "Si", "Si", "Si", "Si", "Si", "Si", "Si", "Si", "Si", "Si", "Si", "Si", "Si", "Si", "Si", "Si", "Si", "Si", "Si", "Si", "Si", "Si", "Si", "Si", "Si", "Si", "Sn", "Si", "Si", "Si", "Si", "Si", "Si", "Si", "Si", "Si", "Si", "Si", "Si", "Si", "Si", "Si", "Si", "Si", "Si"], "positions_A": [[7.68, 0.0, 0.681], [1.894, -0.0, 2.115], [1.917, 1.914, 3.589], [0.001, 1.919, 5.051], [0.0, -0.0, 6.509], [1.92, -0.0, 7.965], [1.915, 1.917, 9.425], [0.001, 1.893, 10.899], [-0.006, 3.841, 0.69], [1.921, 3.841, 2.143], [1.917, 5.768, 3.589], [0.001, 5.763, 5.051], [0.0, 3.841, 6.506], [1.916, 3.841, 7.969], [1.915, 5.765, 9.425], [0.001, 5.789, 10.899], [3.843, 0.0, 0.678], [5.788, 0.0, 2.119], [5.764, 1.913, 3.593], [3.84, 1.915, 5.047], [3.841, -0.0, 6.51], [5.762, 0.0, 7.965], [5.767, 1.917, 9.427], [3.84, 1.92, 10.874], [3.847, 3.841, 0.686], [5.761, 3.841, 2.152], [5.764, 5.769, 3.593], [3.84, 5.767, 5.047], [3.841, 3.841, 6.508], [5.766, 3.841, 7.97], [5.767, 5.765, 9.427], [3.84, 5.762, 10.874], [7.683, -0.0, 12.33], [1.892, -0.0, 13.765], [1.916, 1.916, 15.237], [-0.006, 1.925, 16.7], [0.002, 3.841, 12.329], [1.92, 3.841, 13.789], [1.916, 5.766, 15.237], [-0.006, 5.757, 16.7], [3.84, 0.0, 12.332], [5.79, -0.0, 13.76], [5.766, 1.919, 15.226], [3.847, 1.918, 16.689], [3.839, 3.841, 12.329], [5.762, 3.841, 13.779], [5.766, 5.763, 15.226], [3.847, 5.763, 16.689], [-0.014, -0.0, 18.09], [1.921, -0.0, 19.407], [1.922, 1.889, 20.787], [0.023, 1.896, 22.17], [0.003, -0.0, 23.579], [1.921, -0.0, 24.947], [1.921, 1.919, 26.313], [0.025, 1.898, 27.72], [-0.002, 3.841, 18.111], [1.923, 3.841, 19.461], [1.922, 5.793, 20.787], [0.023, 5.786, 22.17], [0.117, 3.841, 23.468], [1.921, 3.841, 24.937], [1.921, 5.763, 26.313], [0.025, 5.784, 27.72], [3.855, -0.0, 18.089], [5.761, -0.0, 19.468], [5.76, 1.92, 20.835], [3.818, 1.896, 22.171], [3.838, -0.0, 23.58], [5.761, -0.0, 24.955], [5.761, 1.804, 26.425], [3.816, 1.9, 27.724], [3.843, 3.841, 18.098], [5.759, 3.841, 19.469], [5.76, 5.762, 20.835], [3.818, 5.786, 22.171], [3.724, 3.841, 23.468], [5.761, 3.841, 24.945], [5.761, 5.878, 26.425], [3.816, 5.782, 27.724], [0.033, 0.0, 29.101], [1.92, 0.0, 30.482], [1.915, 1.93, 31.812], [-0.006, 1.901, 33.167], [0.002, 3.841, 29.056], [1.914, 3.841, 30.432], [1.915, 5.752, 31.812], [-0.006, 5.781, 33.167], [3.808, 0.0, 29.103], [5.762, 0.0, 30.422], [5.766, 1.918, 31.788], [3.846, 1.925, 33.143], [3.839, 3.841, 29.067], [5.768, 3.841, 30.425], [5.766, 5.764, 31.788], [3.846, 5.757, 33.143]]}, "run_times": ["r²SCAN+rVV10 relaxation of a strained layer in VASP, 2 runs (32 atoms): 949 to 2,670 s each on 16 vCPUs (AMD EPYC, Intel Xeon).", "r²SCAN and HSE06 levels of a strained layer in VASP, 2 runs (32 atoms): 376 to 4,366 s each on 16 vCPUs (AMD EPYC, Intel Xeon).", "r²SCAN levels of a strained layer, without and with spin–orbit coupling, in VASP, 2 runs (32 atoms): 212 to 696 s each on 16 vCPUs (AMD EPYC).", "r²SCAN relaxation of the superlattice in VASP (96 atoms): 761 s on 60 vCPUs (AMD EPYC)."]}